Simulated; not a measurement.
{"formula": "Ti4PS5", "space_group": "C2/m", "property": "electric field gradients and quadrupole couplings", "method": {"name": "r²SCAN", "program": "dft", "known_error": "In our tests on 74 crystals, 83 quadrupole couplings of various elements lay typically 10% from the measured ones, and within 25% four times in five, though small ones can be far off."}, "notes": ["The gradients are for atoms at rest. Vzz is the tensor's principal value of largest size. A coupling is the size of eQVzz/h, for the isotope's tabulated quadrupole moment Q (Stone, IAEA, INDC(NDS)-0833, 2021). A site's number counts its element's sites in the structure's order."], "caution": "Some of these results are doubtful; see the notes after them.", "values": {"sites": {"Ti1": {"Vzz_1e21_V_per_m2": -1.24, "asymmetry": 0.73, "Vzz_axis": "at 49° to its shortest bond (to S)", "isotope": "49Ti", "quadrupole_coupling_size_MHz": 7.41, "highest_NQR_line_MHz": 1.5}, "Ti2": {"Vzz_1e21_V_per_m2": -0.8, "asymmetry": 0.45, "Vzz_axis": "towards a neighbouring S", "isotope": "49Ti", "quadrupole_coupling_size_MHz": 4.8, "highest_NQR_line_MHz": 1.01}, "P": {"Vzz_1e21_V_per_m2": -0.33, "asymmetry": 0.89}, "S1": {"Vzz_1e21_V_per_m2": -6.38, "asymmetry": 0.06, "isotope": "33S", "quadrupole_coupling_size_MHz": 10.7, "highest_NQR_line_MHz": 5.35}, "S2": {"Vzz_1e21_V_per_m2": 1.38, "asymmetry": 0.97, "isotope": "33S", "quadrupole_coupling_size_MHz": 2.31, "highest_NQR_line_MHz": 1.32}, "S3": {"Vzz_1e21_V_per_m2": -1.0, "asymmetry": 0.27, "isotope": "33S", "quadrupole_coupling_size_MHz": 1.67, "highest_NQR_line_MHz": 0.847}}}, "structure": {"cell": {"a": 15.041, "b": 3.459, "c": 7.009, "beta": 101.7}, "sites": [["Ti", "4i", 0.1676, 0, 0.0812], ["Ti", "4i", 0.498, 0, 0.7541], ["P", "2a", 0, 0, 0], ["S", "2c", 0, 0, 0.5], ["S", "4i", 0.3317, 0, 0.1721], ["S", "4i", 0.3358, 0, 0.6791]], "relaxed_in": "r²SCAN", "starting_structure": "a calculated one from the Alexandria database"}, "ground_state": {"method": "r²SCAN", "program": "dft", "energy_above_hull_meV_per_atom": 69, "magnetic_order": "none"}, "notes_on_the_results": {"notes": ["At P, S1, S2 and S3, a coarser mesh of k-points may change the gradient by up to a quarter, or by 0.04 × 10²¹ V/m² where it is small.", "Where the asymmetry is near 1, Vzz's sign and axis say little."]}, "run_times": {"this_property": ["r²SCAN single point with electric field gradients, 2 runs (10 atoms): 18 s (1,200 k-points) and 24 s (2,304 k-points) on 16 vCPUs (AMD EPYC)."]}}